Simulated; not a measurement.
{"material": "amorphous Hf₇₁Al₁₉Zr₁₀ oxynitride with 26% N", "nominal_atomic_percent": {"Al": 7.07, "Hf": 26.43, "N": 16.32, "O": 46.45, "Zr": 3.72}, "how_its_cells_were_made": "The learned potential PET-MAD-S 1.6 cooled 6 melts of about 101 atoms (starting temperature 4300 to 4500 K) at 95 to 99 K/ps, with its pressure corrected to DFT's, to 45% of their starting temperature, and then to 300 K in a few ps. VASP, in r²SCAN+rVV10 without spin, then relaxed each glass's atoms and volume at 0 K. Springs kept the hot anions from pairing. So fast a quench leaves more disorder than a real glass has, and the composition may really crystallise or unmix.", "cells": 6, "density": {"method": "The volume that VASP's r²SCAN+rVV10 gave after the learned potential's quench.", "known_error": "It was 4% from the measured density (root mean square) in 45 oxide glasses and dense films.", "g_per_cm3": 8.44}, "thermal_conductivity": {"method": "Calculated by the harmonic theory of Allen and Feldman, in r²SCAN+rVV10 without spin, by our plane-wave PAW DFT code. That relaxed each cell's atoms again at its volume, to 0.003 eV/Å, and found its force constants by perturbation theory, at 500 eV and Γ. They were interpolated to 4×4×4 wavevectors, with the long-ranged forces of the Born charges. A mode's diffusivity sums its couplings to the others by the heat flux, and we gave that sum's delta function a Gaussian's standard deviation of 1.2 to 1.3 meV, which is four spacings of the lower half of the modes. The modes have Bose–Einstein statistics, and the structure is frozen at every temperature. Anharmonicity, the long free paths of sound waves, any electrons' heat and a film's interfaces are left out.", "known_error": "It usually reads low, and it failed its check on films. For about 55 bulk oxide glasses at room temperature, it gave a median 0.8 of the measured value, and 0.65 to 1.1 for eight in ten. About a quarter of those were measured as diffusivities, which we multiplied by our own heat capacities. For 19 oxide and nitride films the median was 0.8 too, but that range was 0.5 to 1.6, and it predicted the changes between one laboratory's films no better than assuming none. In–Zn and In–Ga–Zn oxides read 0.45 to 0.75, and no oxide of Hf or Zr could be checked. Other temperatures are nearly unchecked, and the cold values can be much lower still, as Si₃N₄'s was at 100 K.", "numerical_tests": "In tests on three to fourteen oxide cells each, other k-points, a higher cutoff or HSE06 moved the value at 300 K by under 2%. Twice the atoms moved Al₂O₃'s by 2%, and SiO₂'s by −1 ± 8%. VASP's force constants, with our own sum, agreed within 3% in two cells.", "cautions": ["Some of these results are doubtful; see the notes after them."], "at_300_k_w_per_m_k": 0.826, "its_standard_error_over_the_cells": 0.01, "by_cell_at_300_k_w_per_m_k": {"1": 0.817, "2": 0.804, "3": 0.873, "4": 0.82, "5": 0.806, "6": 0.833}, "thermal_diffusivity_at_300_k_mm2_per_s": 0.331, "by_temperature_w_per_m_k": {"100 K": 0.397, "150 K": 0.549, "200 K": 0.669, "250 K": 0.759, "300 K": 0.826, "400 K": 0.911, "500 K": 0.959, "600 K": 0.989}, "notes_on_the_results": {"cautions": ["In cell 1, the Bragg reflections are near or over our limit for a glass, so there may be some crystalline order.", "In cell 6, some interpolated modes away from Γ are imaginary, and are left out."]}}, "minimum_thermal_conductivity": {"method": "Cahill and Pohl's formula, for comparison, with the speeds of sound from Voigt's averages of VASP's r²SCAN+rVV10 elastic constants. For those a learned potential proposed how the ions follow a strain.", "known_error": "For about 75 oxides and nitrides, the value at 300 K was a median 1.0 times the measured one, and 0.7 to 1.6 for eight in ten. Such cells' Young's moduli average about a fifth under the measured ones, so the speeds are probably a tenth low.", "longitudinal_and_transverse_speeds_km_per_s": [5.18, 2.6], "at_300_k_w_per_m_k": 0.96, "at_high_temperature_w_per_m_k": 1.1}, "thermodynamics": {"method": "Our harmonic sums over the same r²SCAN+rVV10 modes of our DFT code, at constant volume.", "known_error": "They weren't checked against measurements. They leave out anharmonicity, expansion, the glass transition and the configurational entropy.", "heat_capacity_j_per_g_k": {"100 K": 0.12, "150 K": 0.18, "200 K": 0.229, "250 K": 0.267, "300 K": 0.295, "400 K": 0.332, "500 K": 0.353, "600 K": 0.366}, "vibrational_entropy_at_300_k_j_per_k_and_mole_of_atoms": 19.2, "zero_point_energy_mev_per_atom": 71.6}, "vibrations": {"method": "Our sums over the same harmonic r²SCAN+rVV10 modes and Allen–Feldman diffusivities of our DFT code, with the cells pooled. A participation ratio is 1 where all atoms share a mode's energy equally.", "known_error": "They weren't checked against measurements. In four cells of various glasses, VASP's wavenumbers agreed within about 5 cm⁻¹ (root mean square). So small a cell describes the lowest band poorly, and overstates a localised mode's participation ratio.", "columns": ["per cent of the modes", "their mean diffusivity in mm²/s", "per cent of the conductivity at 300 K", "their mean participation ratio at Γ", "per cent of the infrared intensity at Γ, by the Born charges of every cell"], "by_wavenumber_per_cm": {"0 to 50": [1.6, 0.875, 5.8, 0.18, 0.1], "50 to 100": [7.6, 0.481, 14.8, 0.23, 0.8], "100 to 150": [10.1, 0.382, 15.3, 0.24, 1.4], "150 to 200": [8.3, 0.33, 10.6, 0.31, 3.0], "200 to 250": [7.5, 0.266, 7.4, 0.34, 5.2], "250 to 300": [6.4, 0.262, 6.0, 0.33, 9.2], "300 to 350": [6.1, 0.274, 5.7, 0.34, 8.8], "350 to 400": [6.5, 0.288, 5.9, 0.32, 12.5], "400 to 450": [7.0, 0.304, 6.2, 0.33, 11.6], "450 to 500": [6.8, 0.316, 5.8, 0.33, 11.9], "500 to 550": [6.4, 0.291, 4.6, 0.31, 9.7], "550 to 600": [5.6, 0.272, 3.4, 0.28, 8.1], "600 to 650": [4.5, 0.281, 2.6, 0.27, 6.5], "650 to 700": [4.2, 0.287, 2.2, 0.27, 2.9], "700 to 750": [3.9, 0.277, 1.8, 0.25, 3.3], "750 to 800": [3.7, 0.241, 1.3, 0.2, 2.3], "800 to 850": [2.7, 0.161, 0.6, 0.12, 1.7], "850 to 900": [0.9, 0.086, 0.1, 0.05, 0.9], "900 to 950": [0.1, 0.005, 0.0, 0.02, 0.1], "950 to 1000": [0.1, 0.035, 0.0, 0.02, 0.1]}}, "dielectric_response": {"method": "Perturbation theory in r²SCAN+rVV10 by our DFT code, on a shifted 2×2×2 mesh, with the ions' part from the harmonic modes at Γ. One soft mode can dominate that part in a cell, so these are medians over every cell.", "known_error": "These weren't themselves checked against measurements. In 356 oxide cells both constants were a median 2% above those of a method in VASP, whose static constant erred by about 25% against measured oxides. That one was 1.6 to 1.8 times too high for five of nine films with much La or Zr, and only 0.4 to 0.6 of the four highest measured constants, those of Nb₂O₅, SrTa₂O₆, LaLuO₃ and a bismuth borate.", "electronic_dielectric_constant": 4.95, "static_dielectric_constant": 20.1, "mean_born_charges_e": {"Al": 2.93, "Hf": 4.86, "N": -3.09, "O": -2.52, "Zr": 4.99}}, "run_times": ["r²SCAN+rVV10 relaxation, perturbation theory with a field and Allen–Feldman sums in our DFT code, 6 runs (99 to 102 atoms): 794 to 999 s each on 16 vCPUs (AMD EPYC)."]}